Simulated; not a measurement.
{"formula": "Ca16Mg12Al", "space_group": "Cm", "property": "orbital make-up of the electronic states", "method": {"name": "r²SCAN, with Löwdin's projections of the states", "program": "our DFT code", "known_error": "In our tests on 61 crystals, our DFT code and VASP agreed within 0.05 eV on a centre and 1 point on a share nine times in ten, but another choice of orbitals often changes a share by 10 to 60% of itself, and typically moves a centre by 0.1 eV, or by 0.3 for an early metal's d and 0.7 for a metal's p."}, "notes": ["Our DFT code projects the states on free atoms' orbitals, made orthogonal by Löwdin's method, and our own script averages over energy, so counts and shares are approximate.", "A shell's centre is the mean energy of the middle 80% of its filled states, over all its element's atoms, and its marks are the means around their 10% and 90% points. Its count includes its share of the bonds, so a formally empty shell has one too.", "Energies are from the Fermi level, and states are counted down to −17 eV. A shell may have gaps between its marks, so its centre is a mean and needn't be a level. Weight in a distant band can pull a mark far out, and the centre too.", "Densities of states are of both spins, and are converged to about 5%, except beside narrow peaks and in dips. Those at the Fermi level are averaged over about 0.1 eV, so beside a steep edge they take in its tail.", "The empty d shell of Ca is projected on for the shares, and not for the counts.", "The d shell of Ca is wide enough to take in part of the neighbours' states, so its weight at the Fermi level can be too high."], "caution": "Some of these results are doubtful; see the notes after them.", "structure": {"cell": {"a": 12.353, "b": 17.068, "c": 10.708, "beta": 123.91}, "sites": [["Ca", "2a", 0, 0, 0], ["Ca", "2a", 0.0132, 0, 0.3518], ["Ca", "2a", 0.2995, 0, 0.0368], ["Ca", "2a", 0.3891, 0, 0.6596], ["Ca", "4b", 0.0314, 0.3076, 0.6544], ["Ca", "4b", 0.0534, 0.3833, 0.3616], ["Ca", "4b", 0.2079, 0.2056, 0.0233], ["Ca", "4b", 0.3303, 0.3225, 0.3472], ["Ca", "4b", 0.3561, 0.3441, 0.7507], ["Ca", "4b", 0.4475, 0.1488, 0.9384], ["Mg", "2a", 0.6533, 0, 0.171], ["Mg", "2a", 0.8391, 0, 0.5409], ["Mg", "4b", 0.0016, 0.1885, 0.1603], ["Mg", "4b", 0.1047, 0.0947, 0.6981], ["Mg", "4b", 0.1915, 0.1872, 0.5156], ["Mg", "4b", 0.2364, 0.4104, 0.9765], ["Mg", "4b", 0.26, 0.0943, 0.3179], ["Al", "2a", 0.6752, 0, 0.6867]], "relaxed_in": "r²SCAN", "starting_structure": "a calculated one from the Alexandria database"}, "values": {"filled_shells": {"Al 3p": {"electrons_per_atom": 3.7, "centre_eV": -1.42, "lower_mark_eV": -3.2, "upper_mark_eV": -0.3}}, "states_at_the_fermi_level_per_eV_per_atom": 0.78, "mean_states_per_eV_per_atom_in_ranges_from_the_fermi_level": {"−1.5 to 0 eV": 0.61, "−0.3 to 0 eV": 0.71, "0 to 0.3 eV": 0.81, "0 to 1.5 eV": 0.96}, "shares_at_the_fermi_level_percent": {"Ca 3d": 54, "Al 3p": 3, "the rest": 43}, "states_at_the_fermi_level_per_eV_per_atom_of_its_element": {"Ca 3d": 0.77, "Al 3p": 0.68}}, "ground_state": {"method": "r²SCAN", "program": "our DFT code", "energy_above_hull_meV_per_atom": 63, "magnetic_order": "none"}, "notes_on_the_results": {"notes": ["Within 1.5 eV of the Fermi level the density of states, per eV and atom and averaged over about 0.1 eV, is highest (1.11) at +1.00 eV. Within 1.5 eV of the Fermi level it is lowest (0.45) at the lower end of that range.", "The rest of the states lies in shells that aren't named, such as most elements' outer s, or in no orbital, as between the atoms. At the Fermi level it is so large that the named shells are a poor description. Most metals' empty p shells aren't projected on, so their neighbours' counts and shares take in part of that weight."]}, "run_times": {"this_property": ["Our DFT code, r²SCAN single point with density of states, 2 runs (29 atoms, 4×4×4 k-mesh, 8×8×8 k-mesh for the density of states): 15 to 17 min each on 16 vCPUs (Intel Xeon).", "Of these, the runs added for the analysis of the shells (methods run: r²SCAN) used 4.5 vCPU-hours.", "Of these, the runs added for the analysis of the Fermi level (methods run: r²SCAN) used 4.1 vCPU-hours.", "A calculation may also rest on runs that weren't added for it."]}}